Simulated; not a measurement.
{"formula": "Gd2CCl", "space_group": "R-3m", "property": "surface energy and work function", "of": {"face": "(0 0 0 1)", "terminations": ["Gd, with C at 1.29 Å beneath it as cut", "Cl, with Gd at 2.13 Å beneath it as cut"]}, "method": {"name": "r²SCAN on a slab", "program": "dft", "known_error": "In our r²SCAN tests on four faces of Fe and Ni, work functions were 0.25 to 1.0 eV too low, and Fe's mean surface energy matched measurement; other magnets' are untested."}, "notes": ["The slab was started in the crystal's magnetic order, and no other was tried at the face.", "The surface stress is rough: in our test on one face of a metal, it went from 0.8 to 1.9 N/m with the mesh and the thickness.", "The moments are sizes, for each element's outermost atoms, however deep those lie. Each is within a sphere whose radius is about 0.4 of its atom's shortest bond, so a change in that bond at the face changes the value by that alone.", "The cut breaks 25.3 Gd–Cl (3.02 Å) bonds per nm², for the two new faces together.", "The slab's two sides differ, so its energy and stress are their means, and any pair of numbers is in the order of the terminations.", "The slab is bare and stoichiometric. A learned potential (PET-OMat, with Tb for Gd) chose its cut and starting positions, from which r²SCAN relaxed it, with its middle held. A reconstruction may have been missed, and no other thickness was tried.", "The remaining notes are on the crystal's structure and ground state.", "r²SCAN can choose the wrong magnetic order in a metal."], "caution": "The crystal's structure or ground state is in some doubt; see the notes after the results.", "values": {"mean_surface_energy_J_per_m2": 0.52, "work_function_eV": [3.58, 4.85], "mean_tensile_surface_stress_averaged_over_directions_N_per_m": 0.1, "outer_atoms_move_out_from_slab_middle_A": [{"Gd": 0.1}, {"Cl": -0.23}], "moment_within_spheres_of_topmost_atoms_μB": [{"Gd": 7.19}, {"Gd": 7.0}], "their_moment_within_spheres_in_the_crystal_μB": [{"Gd": 7.02}, {"Gd": 7.02}]}, "structure": {"cell": {"a": 3.698, "c": 20.541}, "sites": [["Gd", "6c", 0, 0, 0.2705], ["C", "3a", 0, 0, 0], ["Cl", "3b", 0, 0, 0.5]], "relaxed_in": "r²SCAN", "starting_structure": "a calculated one from the Materials Project", "slab": {"atoms": 8, "thickness_A": 13.7, "surface_cell": {"a": 3.7, "b": 3.7, "gamma": 120.0}}}, "ground_state": {"method": "r²SCAN", "program": "dft", "energy_above_hull_meV_per_atom": 0, "magnetic_order": "ferromagnetic", "kind_of_order_is_decided_in_this_method": false}, "notes_on_the_results": {"notes": ["The remaining notes are on the crystal's structure and ground state.", "The magnetic order is undecided, since the lowest states are too close to rank with confidence."]}, "run_times": {"this_property": ["The learned potential PET-OMat, first guess at the structure, which DFT may not use (4 atoms): 8 s on 4 vCPUs (AMD EPYC).", "The learned potential PET-OMat, screening and relaxations of candidate slabs, 3 runs (at most 96 atoms): from 18 s (1 face) to 85 s (13 faces) on 16 vCPUs, summing to 2.1 min.", "r²SCAN relaxation in a fixed cell, 3 runs (spin-polarised, cell with vacuum): from 17 s (8 atoms, 100 k-points, 6 steps) to 54 s (16 atoms, 60 k-points, 5 steps) on 16 vCPUs (AMD EPYC), summing to 1.8 min.", "r²SCAN single point, 3 runs (spin-polarised): from 53 s (8 atoms, 225 k-points, cell with vacuum) to 2.7 min (4 atoms, 2,520 k-points) on 4 vCPUs (AMD EPYC), summing to 4.9 min.", "r²SCAN single point, 3 runs (spin-polarised): from 37 s (4 atoms, 2,640 k-points) to 60 s (16 atoms, 120 k-points, cell with vacuum) on 16 vCPUs (AMD EPYC), summing to 2.3 min.", "Together these used 2.0 vCPU-hours.", "These runs were for 3 cuts of its faces together."]}}